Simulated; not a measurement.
{"formula": "Ba2Au3Sn4Bi", "space_group": "P-4m2", "property": "orbital make-up of the electronic states", "method": {"name": "r²SCAN, with Löwdin's projections of the states", "program": "our DFT code", "known_error": "In our tests on 61 crystals, our DFT code and VASP agreed within 0.05 eV on a centre and 1 point on a share nine times in ten, but another choice of orbitals often changes a share by 10 to 60% of itself, and typically moves a centre by 0.1 eV, or by 0.3 for an early metal's d and 0.7 for a metal's p."}, "notes": ["Our DFT code projects the states on free atoms' orbitals, made orthogonal by Löwdin's method, and our own script averages over energy, so counts and shares are approximate.", "A shell's centre is the mean energy of the middle 80% of its filled states, over all its element's atoms, and its marks are the means around their 10% and 90% points. Its count includes its share of the bonds, so a formally empty shell has one too.", "Energies are from the Fermi level, and states are counted down to −12 eV, or −17 for Ba 5p, Sn 5s, Sn 5p, Bi 6s and Bi 6p. A shell may have gaps between its marks, so its centre is a mean and needn't be a level. Weight in a distant band can pull a mark far out, and the centre too.", "Densities of states are of both spins, and are converged to about 5%, except beside narrow peaks and in dips. Those at the Fermi level are averaged over about 0.1 eV, so beside a steep edge they take in its tail.", "The rest of the states lies in shells that aren't named, such as most elements' outer s, or in no orbital, as between the atoms. Most metals' empty p shells aren't projected on, so their neighbours' counts and shares take in part of that weight.", "The empty d shell of Ba is projected on for the shares, and not for the counts.", "The d shell of Ba is wide enough to take in part of the neighbours' states, so its weight at the Fermi level can be too high.", "These states are calculated without spin–orbit coupling, which would split Au 5d, Ba 5p, Bi 6p and Sn 5p.", "The remaining notes are on the crystal's structure and ground state.", "r²SCAN puts grey tin, the reference for Sn, about 0.1 eV per atom too far below white tin, the metal (against the real difference in Mehl et al., arXiv:2010.07168). So a metal's formation energy can be about 0.1 eV too high for each Sn atom, as our fit to measured intermetallics also finds, with a wide scatter. That changes its energy above the hull only where elemental Sn is a competing phase."], "structure": {"cell": {"a": 5, "c": 11.253}, "sites": [["Ba", "2g", 0, 0.5, 0.2566], ["Au", "1a", 0, 0, 0], ["Au", "2g", 0, 0.5, 0.6163], ["Sn", "1c", 0.5, 0.5, 0.5], ["Sn", "1d", 0, 0, 0.5], ["Sn", "2g", 0, 0.5, 0.8572], ["Bi", "1b", 0.5, 0.5, 0]], "relaxed_in": "r²SCAN", "starting_structure": "a calculated one from the Alexandria database"}, "values": {"filled_shells": {"Ba 5p": {"electrons_per_atom": 6.0, "centre_eV": -14.14, "lower_mark_eV": -14.3, "upper_mark_eV": -13.8}, "Au 5d": {"electrons_per_atom": 9.7, "centre_eV": -4.82, "lower_mark_eV": -5.8, "upper_mark_eV": -3.6}, "Sn 5s": {"electrons_per_atom": 1.7, "centre_eV": -7.26, "lower_mark_eV": -9.6, "upper_mark_eV": -2.3}, "Sn 5p": {"electrons_per_atom": 3.0, "centre_eV": -2.9, "lower_mark_eV": -7.0, "upper_mark_eV": -0.5}, "Bi 6s": {"electrons_per_atom": 1.8, "centre_eV": -11.46, "lower_mark_eV": -12.6, "upper_mark_eV": -5.1}, "Bi 6p": {"electrons_per_atom": 3.3, "centre_eV": -3.72, "lower_mark_eV": -8.1, "upper_mark_eV": -1.0}}, "states_at_the_fermi_level_per_eV_per_atom": 0.34, "mean_states_per_eV_per_atom_in_ranges_from_the_fermi_level": {"−1.5 to 0 eV": 0.46, "−0.3 to 0 eV": 0.35, "0 to 0.3 eV": 0.37, "0 to 1.5 eV": 0.38}, "shares_at_the_fermi_level_percent": {"Sn 5p": 51, "Ba 5d": 18, "Au 5d": 7, "Bi 6p": 7, "Sn 5s": 5, "Bi 6s": 2, "the rest": 10}, "states_at_the_fermi_level_per_eV_per_atom_of_its_element": {"Ba 5d": 0.31, "Au 5d": 0.084, "Sn 5s": 0.042, "Sn 5p": 0.43, "Bi 6s": 0.085, "Bi 6p": 0.22}}, "ground_state": {"method": "r²SCAN", "program": "our DFT code", "energy_above_hull_meV_per_atom": 56, "magnetic_order": "none"}, "notes_on_the_results": {"notes": ["Within 1.5 eV of the Fermi level the density of states, per eV and atom and averaged over about 0.1 eV, is highest (0.74) at the upper end of that range. Within 1.5 eV of the Fermi level it is lowest (0.28) at +0.40 eV."]}, "run_times": {"this_property": ["Our DFT code, r²SCAN single point with density of states, 2 runs (10 atoms, 196 k-points, 1,014-point k-mesh for the density of states): 37 to 39 s each on 16 vCPUs (AMD EPYC).", "Of these, the runs added for the analysis of the shells (methods run: r²SCAN) used 9.9 vCPU-minutes.", "Of these, the runs added for the analysis of the Fermi level (methods run: r²SCAN) used 10 vCPU-minutes.", "A calculation may also rest on runs that weren't added for it."]}}